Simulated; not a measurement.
{"title": "Solution and diffusion of O in amorphous TaC", "host": "amorphous TaC", "guest": "O", "method": "Plane-wave PAW DFT in VASP 6.6.1, as means over periodic cells of 100 to 120 atoms that learned potentials quenched. The learned potential PET-MAD-S 1.6 mapped the guest's sites and hops. r²SCAN chose among them, and relaxed the lowest site and the highest saddle. PBEsol and RPBE are single points on those structures, scaled to their own volumes of the host, and may themselves prefer others. The searches, relaxations and vibrations used 400 eV, the k-point (¼, ¼, ¼), Gaussian smearing of 0.15 eV and, for most elements, cheaper PAW files. The final single points used 500 eV, a shifted 2×2×2 mesh and smearing of 0.1 eV, extrapolated to none, with the files C_GW_new, O_GW_new, Ta_pv. Atoms were moved without spin. r²SCAN's final run was repeated from starting moments for the glass alone, and for another structure if that or a rough test of its own gained over 0.01 eV. The lower counts, and the other methods have no spin. r²SCAN favours moments, so a few μB in a cell needn't mean that the real glass is magnetic. The potential's own forces on the glass alone were subtracted from it, and we added weak springs against the glass's rearrangements, which it puts too low. Sites and tops were ranked by DFT's single points, less the potential's estimate of their further relaxation, and it also chose the steps of DFT's relaxations. The highest saddle was converged on DFT's forces, has a negative curvature along its mode, and was relaxed to both sides. The energies of the other sites and tops are r²SCAN's single points at structures that the potential relaxed, and so are too high, and can lie over the converged saddle. The chain's neighbours and jumps are all the potential's, and its sample of places is spread evenly over the potential's ranking.", "lab_check": "This sort of case hasn't been checked against measurements. For H in metallic glasses, the same calculation mostly gave barriers that were too high, by 30 to 80%, and too low a D.", "known_errors": "Six cells with H, O or F were repeated in r²SCAN in four ways: on a 3×3×3 mesh, at 600 eV with more exact PAW files, relaxed on the final settings, and in a second program (our DFT code). The activation energy of diffusion moved by at most 0.08 eV or 6%, and the solution energy by at most 0.03 eV or 14% for H, and 0.11 eV or 3% for O and F. The search can err by more. A harder map, from another seed, changed neither energy in three cells with H. In six with O or F it left the solution energy alone, and changed the activation energy by −7 to +3%, or once by −13% through a fall of the glass's own. In three with Cl it moved the solution energy by −0.9 to +0.2 eV (up to 70%), and the activation energy by −8 to +39%. Relaxing four more sites in DFT gave a lower total energy in 2 of 12 cells with O or F, by 8 and 24% of the activation energy, perhaps through falls of the glass's own. No other guest had these tests. They came before a further search, with the guest in each host atom's place, which a cell names if it had it. Between the cells of one glass, the activation energy of diffusion has a standard deviation of about 15%. The solution energy's is 0.06 eV for H in alloys and 0.2 eV in nitrides and carbides (of a typical 0.4 eV), 0.2 to 0.3 eV for N, O and F (about 10%), 0.3 to 0.4 eV for B, C and Cl (35 to 50%), and 0.2, 0.45 and 0.7 eV for He, S and Ar (about 20%). Br's is 0.7 eV, as large as its typical value. A smaller difference between two hosts may be chance.", "the_host": {"cells": "3 periodic cells with no surface, chosen from four or five for a low energy and no strong Bragg peak, though so small a cell can be partly ordered or demixed. Learned potentials quenched them from the melt (NEP89, under 1 GPa, at about 800 K/ps; PET-MAD-S 1.6 at about 400 K/ps). The learned PET-MAD-S 1.6 annealed each briefly and kept whichever of 440 or more local disturbances, swaps of unlike atoms among them, lowered it, and r²SCAN relaxed it to about zero stress, in our DFT code, which also gave its density and modulus. Such a glass can still settle further, and a deposited film can be more porous, less pure or crystalline.", "atoms_in_a_cell": {"C": 56, "Ta": 56}, "density_g_cm3": 13.17, "rough_bulk_modulus_GPa": 240.0}, "definitions": "The guest is one added, neutral atom in a cell of fixed size. No atom is taken out, so a slow reaction with the film could end lower. Its solution energy is that of the lowest site found, over the glass and one atom's share of triplet O₂ gas, in the same method. The activation energy of permeation is that of the highest saddle on the lowest chain of hops found that repeats without end, in whichever direction is easiest, from the same zero, and can be negative. That of diffusion is the difference of the two. Both are for a dilute guest that has found the lowest site, with no pores, surfaces or other guests, and none of the three includes vibrations. A chain restores the glass once in each period, so any easier way that leaves it changed, as by trading places with its atoms, is missed. Sites at which the potential shows that the glass has had a fall of its own aren't used. Where DFT still finds that the glass's moves at the site or the saddle lower it without the guest, that energy counts from the lower glass. The guest's own damage can hide such a fall, and none is taken out of the total energies of the chain and the other places. Vibrations are the guest's own, harmonic, with the host held, and at the saddle the two highest count. All three can be real there, since the unstable mode also moves the host. A zero-point term is to be added to its energy. D can be off by several orders of magnitude, and by most when cold. It's the chain's mean squared jump times the quantum harmonic rate from the lowest site over the highest saddle, with no tunnelling, no other sites filled and no other saddles. Its mean over the cells is geometric. A partial volume comes from the rise in pressure and the host's rough bulk modulus, and so does the estimated change at a relaxed volume, which isn't included in any value. Neighbours are at most 15% farther than the nearest atom, or 28% once each distance is divided by the sum of the two covalent radii. atoms_near gives the x, y and z from the guest, in Å, of the atoms within 3.4 Å. Charges are Bader's.", "means_over_the_cells": {"solution_energy_eV": {"r²SCAN": -4.03, "PBEsol": -3.9, "RPBE": -3.33}, "activation_energy_of_permeation_eV": {"r²SCAN": -0.51, "PBEsol": -0.37, "RPBE": -0.03}, "activation_energy_of_diffusion_eV": {"r²SCAN": 3.53, "PBEsol": 3.53, "RPBE": 3.3}, "zero-point_terms_eV": {"r²SCAN": {"solution_energy": 0.03, "activation_energy_of_permeation": 0.03, "activation_energy_of_diffusion": 0.0}}, "log10_of_D_in_m²_per_s": {"25 °C": {"r²SCAN": -66.5, "PBEsol": -66.5, "RPBE": -62.7, "spread": 3.9}, "100 °C": {"r²SCAN": -54.5, "PBEsol": -54.5, "RPBE": -51.4, "spread": 3.1}, "400 °C": {"r²SCAN": -33.2, "PBEsol": -33.2, "RPBE": -31.5, "spread": 1.7}}, "log10_of_the_ideal_gas's_pressure_in_bar_that_half_fills_the_lowest_site": {"25 °C": {"r²SCAN": -126.6, "PBEsol": -122.0, "RPBE": -102.7, "spread": 23.9}, "100 °C": {"r²SCAN": -99.3, "PBEsol": -95.6, "RPBE": -80.2, "spread": 19.1}, "400 °C": {"r²SCAN": -51.0, "PBEsol": -48.9, "RPBE": -40.4, "spread": 10.6}}}, "methods_agree_on_the_sign_of": {"solution_energy": true, "activation_energy_of_permeation": true}, "methods'_spread_as_a_%_of_the_activation_energy_of_diffusion": 6, "by_cell": {"cell 1": {"search": "On the potential, 220 starts, 100 shakes of the lower sites and 657 rough paths gave sites at 141 places over 1 Å apart, and 42 saddles. No saddles were found to join 20 of the paths that were refined, which count by their highest points. Of its 241 minima, 19 weren't used, as the glass there had made a move that, on the potential, also lowers it without the guest. In its further search for the lowest site, 1383 starts had the guest in a host atom's place, and that atom in a hole beside it.", "solution_energy_eV": {"r²SCAN": -4.41, "PBEsol": -4.14, "RPBE": -3.63}, "activation_energy_of_permeation_eV": {"PBEsol": -0.39, "RPBE": -0.14}, "activation_energy_of_diffusion_eV": {"r²SCAN": 3.8, "PBEsol": 3.75, "RPBE": 3.48}, "r²SCAN": {"lowest_site": {"neighbours_Å": "Ta 1.98, Ta 2.12, Ta 2.25", "charge_e": -1.33, "cell's_moment_μB": {"with_the_guest": 0.0, "glass_alone": 0.0}, "wavenumbers_per_cm": "279, 338, 627", "partial_volume_Å³": 4.3, "estimated_change_at_a_relaxed_volume_eV": -0.03, "host's_largest_move_Å": "C 2.70", "without_the_guest": "the glass relaxes to another state, at -1.98 eV on the searches' settings", "atoms_near": "Ta -0.19 -1.83 -0.72; Ta 1.53 0.97 1.11; Ta -1.55 -0.02 1.64; Ta -0.53 1.73 -1.82; C 0.89 2.50 -0.43; C -1.00 -2.27 1.39; C -2.08 -1.93 0.53; C -0.16 1.45 2.51; C -2.12 2.03 -0.37; C 1.73 -2.63 0.02; C 3.20 0.41 -0.24; Ta -0.72 3.06 0.93; C 2.21 -0.55 2.43"}, "highest_saddle": {"neighbours_Å": "Ta 1.89, Ta 2.03", "charge_e": -1.18, "cell's_moment_μB": {"with_the_guest": 0.0, "glass_alone": 0.0}, "wavenumbers_per_cm": "169, 404, 701", "partial_volume_Å³": 13.0, "estimated_change_at_a_relaxed_volume_eV": -0.16, "host's_largest_move_Å": "C 1.65", "without_the_guest": "the glass relaxes to another state, at +0.44 eV on the searches' settings", "atoms_near": "Ta 1.03 -0.98 1.25; Ta -2.01 0.22 -0.18; C 0.38 -0.29 -2.25; C -1.00 -0.40 -2.15; C 0.01 0.73 2.36; C 0.01 2.03 1.49; Ta 2.03 0.53 -1.47; C -0.99 2.32 0.52; C 2.58 -1.07 -0.31; Ta -1.08 -2.42 -1.18; C -2.27 -1.80 0.67; Ta -1.64 -1.02 2.56; Ta 0.86 3.06 -0.45; C 2.65 2.00 0.16; Ta -0.59 1.69 -2.89"}, "total_energies_over_the_lowest_site's_on_the_searches'_settings_eV": {"an_even_sample_of_the_places": [["5 Ta", 3.15], ["4 Ta", 4.02], ["1 C, 2 Ta", 4.72], ["1 C, 4 Ta", 5.6], ["1 C, 2 Ta", 5.84], ["1 C, 3 Ta", 6.4], ["1 C, 3 Ta", 6.21], ["1 C, 4 Ta", 6.92], ["1 C, 4 Ta", 7.56], ["1 C, 4 Ta", 8.18]], "one_period_of_the_chain": [{"from": "4 Ta", "site_eV": 3.69, "jump_Å": 2.3, "through": "2 Ta", "converged_saddle_eV": 5.9}, {"from": "1 C, 4 Ta", "site_eV": 4.85, "jump_Å": 3.3, "through": "1 C, 5 Ta", "top_eV": 5.5}, {"from": "5 Ta", "site_eV": 3.15, "jump_Å": 1.3, "saddle": "none on the potential"}, {"from": "4 Ta", "site_eV": 2.39, "jump_Å": 3.3, "through": "2 Ta", "top_eV": 3.86}, {"from": "3 Ta", "site_eV": 3.44, "jump_Å": 1.5, "through": "3 Ta", "top_eV": 3.55}, {"from": "3 Ta", "site_eV": 2.46, "jump_Å": 0.1, "saddle": "none on the potential"}, {"from": "3 Ta", "site_eV": 2.79, "jump_Å": 0.1, "through": "3 Ta", "top_eV": 2.92}, {"from": "3 Ta", "site_eV": 2.83, "jump_Å": 1.8, "through": "1 C, 3 Ta", "top_eV": 5.19}, {"from": "1 C, 4 Ta", "site_eV": 5.06, "jump_Å": 2.7, "through": "1 C, 4 Ta", "rough_path's_top_eV": 5.4}, {"from": "5 Ta", "site_eV": 4.24, "jump_Å": 0.4, "through": "4 Ta", "top_eV": 4.81}, {"from": "4 Ta", "site_eV": 4.89, "jump_Å": 0.2, "through": "4 Ta", "top_eV": 5.14}, {"from": "4 Ta", "site_eV": 4.38, "jump_Å": 3.2, "through": "5 Ta", "top_eV": 5.18}, {"from": "3 Ta", "site_eV": 2.98, "jump_Å": 0.2, "through": "3 Ta", "top_eV": 3.5}, {"from": "3 Ta", "site_eV": 2.75, "jump_Å": 0.6, "through": "4 Ta", "top_eV": 2.78}, {"from": "3 Ta", "site_eV": 2.89, "jump_Å": 2.9, "through": "1 Ta", "top_eV": 5.18}, {"from": "3 Ta", "site_eV": 4.24, "jump_Å": 0.3, "through": "3 Ta", "top_eV": 4.5}, {"from": "3 Ta", "site_eV": 4.03, "jump_Å": 0.1, "through": "3 Ta", "top_eV": 4.48}, {"from": "3 Ta", "site_eV": 3.82, "jump_Å": 1.0, "through": "4 Ta", "top_eV": 3.72}]}}}, "cell 2": {"search": "On the potential, 220 starts, 100 shakes of the lower sites and 748 rough paths gave sites at 153 places over 1 Å apart, and 72 saddles. No saddles were found to join 26 of the paths that were refined, which count by their highest points. Of its 239 minima, 2 weren't used, as the glass there had made a move that, on the potential, also lowers it without the guest. In its further search for the lowest site, 1420 starts had the guest in a host atom's place, and that atom in a hole beside it.", "solution_energy_eV": {"r²SCAN": -3.89, "PBEsol": -3.94, "RPBE": -3.29}, "activation_energy_of_permeation_eV": {"r²SCAN": -0.09, "PBEsol": -0.09, "RPBE": 0.35}, "activation_energy_of_diffusion_eV": {"r²SCAN": 3.81, "PBEsol": 3.86, "RPBE": 3.64}, "r²SCAN": {"lowest_site": {"neighbours_Å": "Ta 2.02, Ta 2.02, Ta 2.06", "charge_e": -1.25, "cell's_moment_μB": {"with_the_guest": 0.0, "glass_alone": 0.0}, "wavenumbers_per_cm": "216, 451, 677", "partial_volume_Å³": 3.8, "estimated_change_at_a_relaxed_volume_eV": -0.03, "host's_largest_move_Å": "C 5.10", "without_the_guest": "the glass relaxes to another state, at +0.10 eV on the searches' settings", "atoms_near": "Ta -0.27 0.72 -1.86; Ta -0.54 0.18 1.94; Ta 1.87 -0.86 0.01; C 1.43 -0.53 -2.14; C 1.34 -0.85 2.18; C -0.04 2.59 -1.00; C -1.66 -1.61 1.80; C -1.68 -0.68 -2.60; C 3.08 0.86 0.45; Ta -2.11 2.48 -0.06; Ta 0.20 -2.69 2.01"}, "highest_saddle": {"neighbours_Å": "Ta 1.95, Ta 1.96, Ta 1.99", "charge_e": -1.24, "cell's_moment_μB": {"with_the_guest": 0.0, "glass_alone": 0.0}, "wavenumbers_per_cm": "62, 596, 758", "partial_volume_Å³": 11.6, "estimated_change_at_a_relaxed_volume_eV": -0.13, "host's_largest_move_Å": "C 0.75", "without_the_guest": "the glass relaxes to another state, at -0.03 eV on the searches' settings", "atoms_near": "Ta 0.77 1.79 0.07; Ta -1.66 -0.69 0.80; Ta 1.60 -1.19 0.07; C -1.78 1.16 -0.76; C -0.19 -2.37 0.55; C 1.88 0.80 -1.33; Ta 0.38 -0.35 -2.93; C 1.59 -1.87 -2.10; Ta 1.95 0.45 2.62; Ta -2.50 -0.19 -2.15; Ta -1.15 -2.83 -1.44"}, "total_energies_over_the_lowest_site's_on_the_searches'_settings_eV": {"an_even_sample_of_the_places": [["6 Ta", 1.2], ["5 Ta", 2.43], ["4 Ta", 2.63], ["4 Ta", 2.91], ["1 C, 3 Ta", 3.54], ["1 C, 3 Ta", 3.79], ["1 C, 3 Ta", 4.26], ["1 C, 4 Ta", 4.19], ["1 C, 3 Ta", 5.31], ["1 C, 3 Ta", 5.2]], "one_period_of_the_chain": [{"from": "4 Ta", "site_eV": 1.4, "jump_Å": 2.3, "through": "3 Ta", "converged_saddle_eV": 4.01}, {"from": "2 C, 4 Ta", "site_eV": 3.73, "jump_Å": 0.8, "saddle": "none on the potential"}, {"from": "5 Ta", "site_eV": 3.12, "jump_Å": 1.0, "through": "1 C, 4 Ta", "top_eV": 3.58}, {"from": "3 Ta", "site_eV": 3.19, "jump_Å": 2.1, "through": "1 C, 2 Ta", "rough_path's_top_eV": 3.43}, {"from": "1 C, 4 Ta", "site_eV": 3.2, "jump_Å": 2.1, "through": "1 C, 3 Ta", "rough_path's_top_eV": 3.23}, {"from": "3 Ta", "site_eV": 3.18, "jump_Å": 2.3, "through": "1 C, 4 Ta", "top_eV": 3.18}, {"from": "4 Ta", "site_eV": 1.84, "jump_Å": 1.2, "through": "4 Ta", "rough_path's_top_eV": 2.11}, {"from": "3 Ta", "site_eV": 1.95, "jump_Å": 0.6, "through": "3 Ta", "top_eV": 1.84}, {"from": "4 Ta", "site_eV": 1.68, "jump_Å": 0.4, "through": "4 Ta", "top_eV": 1.98}, {"from": "4 Ta", "site_eV": 1.94, "jump_Å": 2.5, "through": "3 Ta", "top_eV": 4.19}, {"from": "4 Ta", "site_eV": 1.95, "jump_Å": 1.7, "through": "3 Ta", "top_eV": 2.47}, {"from": "4 Ta", "site_eV": 1.76, "jump_Å": 0.6, "saddle": "none on the potential"}, {"from": "4 Ta", "site_eV": 1.12, "jump_Å": 0.0, "through": "4 Ta", "top_eV": 1.3}, {"from": "4 Ta", "site_eV": 0.79, "jump_Å": 1.4, "through": "4 Ta", "top_eV": 1.74}, {"from": "5 Ta", "site_eV": 1.5, "jump_Å": 0.1, "through": "5 Ta", "top_eV": 1.77}]}}}, "cell 3": {"search": "On the potential, 220 starts, 100 shakes of the lower sites and 287 rough paths gave sites at 146 places over 1 Å apart, and 34 saddles. No saddles were found to join 4 of the paths that were refined, which count by their highest points. In its further search for the lowest site, 1409 starts had the guest in a host atom's place, and that atom in a hole beside it.", "solution_energy_eV": {"r²SCAN": -3.8, "PBEsol": -3.61, "RPBE": -3.06}, "activation_energy_of_permeation_eV": {"r²SCAN": -0.83, "PBEsol": -0.63, "RPBE": -0.28}, "activation_energy_of_diffusion_eV": {"r²SCAN": 2.97, "PBEsol": 2.98, "RPBE": 2.78}, "r²SCAN": {"lowest_site": {"neighbours_Å": "Ta 2.03, Ta 2.12, Ta 2.12, Ta 2.36", "charge_e": -1.32, "cell's_moment_μB": {"with_the_guest": 0.0, "glass_alone": 0.0}, "wavenumbers_per_cm": "343, 446, 552", "partial_volume_Å³": 5.8, "estimated_change_at_a_relaxed_volume_eV": -0.05, "host's_largest_move_Å": "Ta 0.16", "without_the_guest": "the glass relaxes back", "atoms_near": "Ta 1.47 -0.91 -1.06; Ta -1.01 -1.14 1.48; Ta -1.32 -0.24 -1.65; Ta -0.02 2.36 -0.06; C 1.08 1.86 1.70; C -2.67 -0.70 -0.11; C -0.38 -2.17 -1.83; C 2.47 0.95 -1.57; Ta -2.60 1.28 1.05; C 2.67 -1.48 0.66; Ta 2.31 0.28 2.12; C 0.73 -0.80 2.96; C 1.80 2.33 -1.28; C -0.28 -3.18 0.87"}, "highest_saddle": {"neighbours_Å": "Ta 1.96, Ta 1.99, Ta 2.05", "charge_e": -1.24, "cell's_moment_μB": {"with_the_guest": 0.0, "glass_alone": 0.0}, "wavenumbers_per_cm": "144, 644, 670", "partial_volume_Å³": 9.4, "estimated_change_at_a_relaxed_volume_eV": -0.11, "host's_largest_move_Å": "C 0.44", "without_the_guest": "the glass relaxes back", "atoms_near": "Ta 1.93 0.31 -0.15; Ta -0.38 -0.85 1.76; Ta -1.24 1.29 -1.00; C 1.25 -1.82 0.83; C -1.36 -0.65 -1.95; C 0.81 1.81 -1.48; C -2.26 0.09 1.01; C 1.63 -1.26 -2.07; Ta -0.23 -2.38 -1.87; Ta 0.56 0.30 -3.02; Ta -2.85 -1.32 -0.44; Ta -1.50 1.70 2.28"}, "total_energies_over_the_lowest_site's_on_the_searches'_settings_eV": {"an_even_sample_of_the_places": [["3 Ta", 1.45], ["4 Ta", 1.37], ["1 C, 3 Ta", 2.43], ["4 Ta", 2.92], ["1 C, 3 Ta", 3.33], ["1 C, 3 Ta", 4.18], ["1 C, 3 Ta", 4.02], ["1 C, 4 Ta", 4.96], ["1 C, 4 Ta", 4.88], ["1 C, 3 Ta", 5.68]], "one_period_of_the_chain": [{"from": "6 Ta", "site_eV": 1.32, "jump_Å": 1.9, "through": "3 Ta", "converged_saddle_eV": 3.05}, {"from": "1 C, 4 Ta", "site_eV": 3.21, "jump_Å": 1.1, "saddle": "none on the potential"}, {"from": "4 Ta", "site_eV": 1.12, "jump_Å": 2.1, "through": "3 Ta", "top_eV": 2.75}, {"from": "1 C, 5 Ta", "site_eV": 2.51, "jump_Å": 0.6, "through": "1 C, 4 Ta", "top_eV": 2.53}, {"from": "4 Ta", "site_eV": 2.38, "jump_Å": 2.6, "through": "1 C, 4 Ta", "rough_path's_top_eV": 3.11}, {"from": "4 Ta", "site_eV": 0.74, "jump_Å": 0.7, "through": "4 Ta", "top_eV": 0.99}, {"from": "4 Ta", "site_eV": 0.94, "jump_Å": 0.1, "through": "4 Ta", "top_eV": 1.73}, {"from": "4 Ta", "site_eV": 1.71, "jump_Å": 2.6, "through": "2 Ta", "top_eV": 3.04}, {"from": "5 Ta", "site_eV": 1.24, "jump_Å": 2.4, "through": "3 Ta", "top_eV": 3.08}, {"from": "1 C, 6 Ta", "site_eV": 2.13, "jump_Å": 0.1, "through": "1 C, 6 Ta", "top_eV": 2.18}]}}}}, "doubts": ["Some of these results are doubtful; see the notes after them."], "notes_on_the_results": {"doubts": ["In cell 1, some or all of the glass's moves at the lowest site lead, without the guest, to a state 1.84 eV lower in r²SCAN. That energy counts from the lower glass, and the values that rest on it are unsure by as much.", "In cell 1, at the lowest site one of the host's C atoms has moved 2.7 Å, to another place. The search can miss lower sites of that sort, and the way to this one wasn't calculated.", "In cell 2, at the lowest site one of the host's C atoms has moved 5.1 Å, to another place. The search can miss lower sites of that sort, and the way to this one wasn't calculated."]}, "run_times": ["r²SCAN relaxation of the glass alone, in VASP, 3 runs (112 atoms): 308 to 386 s each on 16 vCPUs (AMD EPYC, Intel Xeon).", "a map of the guest's sites and hops on the learned potential PET-MAD-S 1.6, 3 runs (113 atoms): 2,444 to 7,443 s each on 32 vCPUs (AMD EPYC, Intel Xeon).", "r²SCAN single points, relaxations and vibrations at the guest's sites, in VASP, 7 runs (113 atoms): 500 to 2,681 s each on 32 vCPUs (AMD EPYC, Intel Xeon).", "final r²SCAN single point without spin, in VASP, 12 runs (112 to 113 atoms): 535 to 1,137 s each on 32 vCPUs (AMD EPYC, Intel Xeon).", "final r²SCAN single point with spin, in VASP, 3 runs (112 atoms): 1,520 to 1,691 s each on 32 vCPUs (AMD EPYC, Intel Xeon).", "r²SCAN single points with and without spin, in VASP, 9 runs (112 to 113 atoms): 335 to 602 s each on 16 vCPUs (AMD EPYC, Intel Xeon).", "final PBEsol single point without spin, in VASP, 12 runs (112 to 113 atoms): 302 to 765 s each on 32 vCPUs (AMD EPYC, Intel Xeon).", "final RPBE single point without spin, in VASP, 12 runs (112 to 113 atoms): 291 to 792 s each on 32 vCPUs (AMD EPYC, Intel Xeon).", "r²SCAN relaxation of the glass with its guest taken out, in VASP, 22 runs (112 atoms): 284 to 2,009 s each on 16 vCPUs (AMD EPYC, Intel Xeon).", "r²SCAN single points, saddles and vibrations along the guest's chains of hops, in VASP, 3 runs (113 atoms): 2,512 to 7,057 s each on 32 vCPUs (AMD EPYC).", "the guest in the host's atoms' places, on the learned potential PET-MAD-S 1.6, 3 runs (113 atoms): 1,120 to 2,141 s each on 32 vCPUs (AMD EPYC).", "r²SCAN single points of the guest's gas or crystal, in VASP (2 atoms): 526 s on 16 vCPUs (AMD EPYC).", "PBEsol single points of the guest's gas or crystal, in VASP (2 atoms): 488 s on 16 vCPUs (AMD EPYC).", "RPBE single points of the guest's gas or crystal, in VASP (2 atoms): 416 s on 16 vCPUs (AMD EPYC)."]}